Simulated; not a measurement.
{"formula": "SrPdSn4", "space_group": "Cmcm", "property": "plasma frequency and Fermi velocity", "method": {"name": "r²SCAN", "program": "The DFT code and BoltzTraP2 26.3.1", "known_error": "In our tests on 28 metals, its plasma frequencies missed the measured ones by 13% in the median and were mostly too high, most of all in the magnets Fe and FeSn, at 1.7 and 2.6 times the measured."}, "notes": ["BoltzTraP2 interpolated the bands from 2203 irreducible k-points. The sums over the Fermi surface are at 300 K, without spin–orbit coupling. The plasma frequency is Drude's, unscreened. All electrons are taken to have one mean free path λ, which isn't calculated. Correlations that make electrons heavier are left out.", "The remaining notes are on the crystal's structure and ground state.", "r²SCAN puts grey tin, the reference for Sn, about 0.1 eV per atom too far below white tin, the metal (against the real difference in Mehl et al., arXiv:2010.07168). So a metal's formation energy can be about 0.1 eV too high for each Sn atom, as our fit to measured intermetallics also finds, with a wide scatter. That changes its energy above the hull only where elemental Sn is a competing phase."], "values": {"plasma_frequency_eV": 4.52, "rms_fermi_velocity_1e5_m_per_s": 6.41, "resistivity_times_mean_free_path_1e-16_ohm_m2": 16.8, "lowest_plasma_frequency_eV": 4.21, "highest_plasma_frequency_eV": 4.68, "resistivity_times_mean_free_path_along_best_axis_1e-16_ohm_m2": 15.5, "resistivity_times_mean_free_path_along_worst_axis_1e-16_ohm_m2": 18.7}, "structure": {"cell": {"a": 4.575, "b": 18.353, "c": 7.408}, "sites": [["Sr", "4c", 0, 0.3793, 0.25], ["Pd", "4c", 0, 0.7112, 0.25], ["Sn", "4a", 0, 0, 0], ["Sn", "4c", 0, 0.565, 0.25], ["Sn", "8f", 0, 0.1887, 0.0405]], "relaxed_in": "r²SCAN", "starting_structure": "a calculated one from the Alexandria database"}, "ground_state": {"method": "r²SCAN", "program": "dft", "energy_above_hull_meV_per_atom": 66, "magnetic_order": "none"}, "notes_on_the_results": {"notes": ["The plasma frequency is 4.68 eV along a, 4.66 along c and 4.21 along b, with a root mean square of 4.52. On their own k-mesh, these sums have 0.49 states per eV and atom at the Fermi level.", "The resistivity times λ is 15.5 × 10⁻¹⁶ Ω m² along c, 16.5 along a and 18.7 along b, with a harmonic mean of 16.8."]}, "run_times": {"this_property": ["r²SCAN single point with band energies, 10 runs (12 atoms, 162 k-points): from 12 s (bands at 51 k-points) to 91 s (bands at 808 k-points) on 16 vCPUs (AMD EPYC), summing to 6.8 min.", "BoltzTraP2, band interpolation and Boltzmann transport, 5 runs (12 atoms, 8 bands): from 4 s (51 irreducible k-points) to 28 s (2,203 irreducible k-points) on 4 vCPUs (Intel Xeon), summing to 53 s.", "Together these used 1.9 vCPU-hours."]}}